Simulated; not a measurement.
{"formula": "BaRhIr2Ga4", "space_group": "R-3m", "property": "Bader charges", "method": {"name": "r²SCAN, with Bader's analysis of the density", "program": "our DFT code", "known_error": "In our tests on over 100 crystals, our DFT code's and VASP's mean charges of an element differed by 0.01 e in the median, and by about 0.3 e at most, in perchlorates, where our DFT code's match a calculation with all the electrons."}, "notes": ["Sites are numbered by element in the order of the structure's list, and are given only where an element's atoms differ by 0.05 e or more.", "A Bader charge is not an oxidation state: in a salt it's usually smaller, and in an alloy it also counts how the atoms share the space.", "Our own script averages the atoms' charges, and gives any maximum of the density on a bond between two like atoms of a non-metal or metalloid to those atoms.", "Electrons between the atoms, as in an electride, count as an atom's unless the density has a maximum there.", "The values leave out spin–orbit coupling."], "values": {"mean_charges_e": {"Ba": 1.2, "Rh": -0.49, "Ir": -1.25, "Ga": 0.44}, "charges_of_unlike_sites_e": {"Ga1": 0.72, "Ga2": 0.17}, "mean_basin_volumes_Å3": {"Ba": 28.4, "Rh": 15.4, "Ir": 23.6, "Ga": 14.6}}, "structure": {"cell": {"a": 4.236, "c": 28.881}, "sites": [["Ba", "3a", 0, 0, 0], ["Rh", "3b", 0, 0, 0.5], ["Ir", "6c", 0, 0, 0.2266], ["Ga", "6c", 0, 0, 0.1344], ["Ga", "6c", 0, 0, 0.4121]], "relaxed_in": "r²SCAN", "starting_structure": "a calculated one from the Alexandria database"}, "ground_state": {"method": "r²SCAN", "program": "our DFT code", "energy_above_hull_meV_per_atom": 69, "magnetic_order": "none"}, "run_times": {"this_property": ["Our DFT code, r²SCAN single point with Bader charges (8 atoms, 722 k-points): 18 s on 4 vCPUs (AMD EPYC)."]}}